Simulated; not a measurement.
{"material": "amorphous Ba₀.₈Nb₀.₂O₁.₁₁N₀.₁₂ on 4H-SiC", "family": "amorphous insulators on GaN and silicon carbide", "design": {"channel": "4H-SiC", "host": "Ba", "guest": "Nb", "share": 0.2, "nitrogen": 0.1}, "what": "one periodic stack of amorphous Ba₀.₈Nb₀.₂O₁.₁₁N₀.₁₂ and 4H-SiC(0001), with two interfaces", "formula": "Ba32Nb8C120H24N6O55Si120", "method": "Quenched from the melt with the learned potential PET-MAD, and partly relaxed in r²SCAN with the channel's inner planes held. The barriers use this stack's line-up, HSE06 edges for the channel, and dielectric-dependent PBE0 edges for the vibrating glass. The channel is two mirrored halves, whose backs are capped with hydrogen and face each other across a gap.", "check_against_measurements": {"summary": "Barriers for holes were compared with 18 photoemission values from three groups, mostly of simple oxides on GaN. A change of insulator within one group's values was 0.63 eV off, against 1.03 eV for predicting no change, but among the metal oxides alone it was hardly better than predicting no change. Barriers for electrons failed the same check (1.6 eV off, no better than no change), and oxynitrides, the interface's own dipole and the other properties are unchecked.", "properties": {"barrier for holes": {"bar": "missed, with an error in a change of 0.63 eV, where 0.5 was allowed and predicting no change gives 1.03", "least_change_taken_as_resolved": "0.65 eV"}}, "failed": {"barrier for electrons": "an error in a change of 1.63 eV, against a bar of 0.50 and 1.60 for predicting no change"}}, "known_limit": "Against 12 measured cases on GaN and SiC, ten of this method's conduction edges were within about 0.8 eV, as often high as low. MgO's was about 3 eV too low, and that of an oxide of Al and Ti 1.5 eV too high. So a change in the barrier for electrons between insulators was no better than predicting none.", "caveats": ["By our own rule, a cell is partly crystallised if its cations' strongest Bragg peak is over half a perfect crystal's. Glassy ones have 0.15 to 0.4 of it, and some lie between.", "The hybrid's gaps of these glasses can miss those of real films by about 2 eV either way. Silica's is 9.9 eV against a measured 8.9 (Afanas'ev and Stesmans, 2000), and MgO's barriers on GaN are 2.3 eV for holes and 0.1 for electrons, against a measured 1.2 and 2.8 (Supardan and colleagues, 2019)."], "quench_ps": 13.8, "partly_crystallised": false, "strongest_bragg_peak_of_the_cations": 0.286, "barriers_ev": {"electrons": -1.388, "holes": 2.572}, "r2scan_gap_at_one_k_point_ev": 0.128, "largest_force_left_ev_angstrom": 0.231, "structure_from_learned_potential": {"lattice_angstrom": [[9.228, 5.328, 0.0], [-9.228, 5.328, 0.0], [0.0, 0.0, 52.36]], "sites_fractional": [["Si", 0.9969, 0.4984, 0.5119], ["Si", 0.1656, 0.8364, 0.5159], ["Si", 0.0055, 0.0048, 0.5244], ["Si", 0.1629, 0.3342, 0.5241], ["Si", 0.3282, 0.6642, 0.5253], ["Si", 0.334, 0.1676, 0.5256], ["Si", 0.4966, 0.4993, 0.5252], ["Si", 0.6693, 0.8304, 0.528], ["Si", 0.4976, 0.9941, 0.5251], ["Si", 0.6655, 0.3364, 0.5241], ["Si", 0.8454, 0.6689, 0.5247], ["Si", 0.8264, 0.1684, 0.5245], ["C", 0.1653, 0.6682, 0.5104], ["C", 0.3342, 0.0009, 0.5117], ["C", 0.1694, 0.1701, 0.5119], ["C", 0.3304, 0.5008, 0.512], ["C", 0.4986, 0.8291, 0.5128], ["C", 0.4982, 0.3332, 0.512], ["C", 0.6717, 0.6648, 0.5135], ["C", 0.8346, 0.0026, 0.5132], ["C", 0.6606, 0.1655, 0.5119], ["C", 0.8315, 0.5003, 0.5099], ["C", 0.9999, 0.8367, 0.5103], ["C", 0.9967, 0.3315, 0.5102], ["Si", 0.1683, 0.6678, 0.4735], ["Si", 0.3345, 0.0016, 0.475], ["Si", 0.1678, 0.168, 0.4759], ["Si", 0.3341, 0.5005, 0.476], ["Si", 0.5011, 0.8323, 0.4766], ["Si", 0.499, 0.3332, 0.4761], ["Si", 0.6673, 0.6667, 0.4767], ["Si", 0.8326, 0.0, 0.4766], ["Si", 0.6649, 0.1654, 0.4759], ["Si", 0.8307, 0.4996, 0.474], ["Si", 0.9988, 0.8344, 0.4744], ["Si", 0.9992, 0.3309, 0.4742], ["C", 0.1667, 0.5, 0.4634], ["C", 0.3333, 0.8333, 0.4634], ["C", 0.1667, 1.0, 0.4634], ["C", 0.3333, 0.3333, 0.4634], ["C", 0.5, 0.6667, 0.4634], ["C", 0.5, 0.1667, 0.4634], ["C", 0.6667, 0.5, 0.4634], ["C", 0.8333, 0.8333, 0.4634], ["C", 0.6667, 1.0, 0.4634], ["C", 0.8333, 0.3333, 0.4634], ["C", 0.0, 0.6667, 0.4634], ["C", 0.0, 0.1667, 0.4634], ["Si", 0.1667, 0.5, 0.4272], ["Si", 0.3333, 0.8333, 0.4272], ["Si", 0.1667, 1.0, 0.4272], ["Si", 0.3333, 0.3333, 0.4272], ["Si", 0.5, 0.6667, 0.4272], ["Si", 0.5, 0.1667, 0.4272], ["Si", 0.6667, 0.5, 0.4272], ["Si", 0.8333, 0.8333, 0.4272], ["Si", 0.6667, 1.0, 0.4272], ["Si", 0.8333, 0.3333, 0.4272], ["Si", 0.0, 0.6667, 0.4272], ["Si", 0.0, 0.1667, 0.4272], ["C", 0.1667, 0.6667, 0.4152], ["C", 0.3333, 0.0, 0.4152], ["C", 0.1667, 0.1667, 0.4152], ["C", 0.3333, 0.5, 0.4152], ["C", 0.5, 0.8333, 0.4152], ["C", 0.5, 0.3333, 0.4152], ["C", 0.6667, 0.6667, 0.4152], ["C", 0.8333, 0.0, 0.4152], ["C", 0.6667, 0.1667, 0.4152], ["C", 0.8333, 0.5, 0.4152], ["C", 0.0, 0.8333, 0.4152], ["C", 0.0, 0.3333, 0.4152], ["Si", 0.1667, 0.6667, 0.3791], ["Si", 0.3333, 0.0, 0.3791], ["Si", 0.1667, 0.1667, 0.3791], ["Si", 0.3333, 0.5, 0.3791], ["Si", 0.5, 0.8333, 0.3791], ["Si", 0.5, 0.3333, 0.3791], ["Si", 0.6667, 0.6667, 0.3791], ["Si", 0.8333, 0.0, 0.3791], ["Si", 0.6667, 0.1667, 0.3791], ["Si", 0.8333, 0.5, 0.3791], ["Si", 0.0, 0.8333, 0.3791], ["Si", 0.0, 0.3333, 0.3791], ["C", 1.0, 0.5, 0.3672], ["C", 0.1667, 0.8333, 0.3672], ["C", 0.0, 0.0, 0.3672], ["C", 0.1667, 0.3333, 0.3672], ["C", 0.3333, 0.6667, 0.3672], ["C", 0.3333, 0.1667, 0.3672], ["C", 0.5, 0.5, 0.3672], ["C", 0.6667, 0.8333, 0.3672], ["C", 0.5, 1.0, 0.3672], ["C", 0.6667, 0.3333, 0.3672], ["C", 0.8333, 0.6667, 0.3672], ["C", 0.8333, 0.1667, 0.3672], ["Si", 1.0, 0.5, 0.331], ["Si", 0.1667, 0.8333, 0.331], ["Si", 0.0, 0.0, 0.331], ["Si", 0.1667, 0.3333, 0.331], ["Si", 0.3333, 0.6667, 0.331], ["Si", 0.3333, 0.1667, 0.331], ["Si", 0.5, 0.5, 0.331], ["Si", 0.6667, 0.8333, 0.331], ["Si", 0.5, 1.0, 0.331], ["Si", 0.6667, 0.3333, 0.331], ["Si", 0.8333, 0.6667, 0.331], ["Si", 0.8333, 0.1667, 0.331], ["C", 0.1667, 0.6667, 0.319], ["C", 0.3333, 0.0, 0.319], ["C", 0.1667, 0.1667, 0.319], ["C", 0.3333, 0.5, 0.319], ["C", 0.5, 0.8333, 0.319], ["C", 0.5, 0.3333, 0.319], ["C", 0.6667, 0.6667, 0.319], ["C", 0.8333, 0.0, 0.319], ["C", 0.6667, 0.1667, 0.319], ["C", 0.8333, 0.5, 0.319], ["C", 0.0, 0.8333, 0.319], ["C", 0.0, 0.3333, 0.319], ["H", 0.1667, 0.6667, 0.2986], ["H", 0.3333, 0.0, 0.2986], ["H", 0.1667, 0.1667, 0.2986], ["H", 0.3333, 0.5, 0.2986], ["H", 0.5, 0.8333, 0.2986], ["H", 0.5, 0.3333, 0.2986], ["H", 0.6667, 0.6667, 0.2986], ["H", 0.8333, 0.0, 0.2986], ["H", 0.6667, 0.1667, 0.2986], ["H", 0.8333, 0.5, 0.2986], ["H", 0.0, 0.8333, 0.2986], ["H", 0.0, 0.3333, 0.2986], ["Si", 0.9985, 0.4977, 0.999], ["Si", 0.1676, 0.843, 0.0004], ["Si", 0.994, 0.9963, 0.9987], ["Si", 0.1659, 0.3336, 0.9986], ["Si", 0.335, 0.6758, 0.9979], ["Si", 0.3276, 0.1649, 0.0006], ["Si", 0.5062, 0.4987, 0.9994], ["Si", 0.6655, 0.8311, 0.9982], ["Si", 0.4984, 0.0128, 1.0], ["Si", 0.6749, 0.3408, 0.0017], ["Si", 0.8436, 0.6703, 0.0003], ["Si", 0.8321, 0.1693, 0.9978], ["C", 0.1653, 0.6686, 0.0108], ["C", 0.333, 0.0044, 0.0135], ["C", 0.1629, 0.1665, 0.0116], ["C", 0.3369, 0.5044, 0.0101], ["C", 0.5011, 0.8404, 0.0107], ["C", 0.5005, 0.3314, 0.0121], ["C", 0.6701, 0.6671, 0.0114], ["C", 0.8296, 0.0013, 0.0107], ["C", 0.6702, 0.1716, 0.0123], ["C", 0.8385, 0.503, 0.0132], ["C", 0.0011, 0.8378, 0.0132], ["C", 0.9996, 0.333, 0.0113], ["Si", 0.1662, 0.6666, 0.0473], ["Si", 0.3332, 0.0008, 0.0485], ["Si", 0.1655, 0.1662, 0.0476], ["Si", 0.3341, 0.5011, 0.047], ["Si", 0.5002, 0.8346, 0.0472], ["Si", 0.4999, 0.3328, 0.0481], ["Si", 0.6673, 0.6671, 0.0475], ["Si", 0.8325, 0.0004, 0.0471], ["Si", 0.6677, 0.1672, 0.048], ["Si", 0.8348, 0.5007, 0.0485], ["Si", 0.0001, 0.8344, 0.0482], ["Si", 0.9996, 0.3328, 0.0474], ["C", 0.1667, 0.5, 0.06], ["C", 0.3333, 0.8333, 0.06], ["C", 0.1667, 1.0, 0.06], ["C", 0.3333, 0.3333, 0.06], ["C", 0.5, 0.6667, 0.06], ["C", 0.5, 0.1667, 0.06], ["C", 0.6667, 0.5, 0.06], ["C", 0.8333, 0.8333, 0.06], ["C", 0.6667, 1.0, 0.06], ["C", 0.8333, 0.3333, 0.06], ["C", 0.0, 0.6667, 0.06], ["C", 0.0, 0.1667, 0.06], ["Si", 0.1667, 0.5, 0.0962], ["Si", 0.3333, 0.8333, 0.0962], ["Si", 0.1667, 1.0, 0.0962], ["Si", 0.3333, 0.3333, 0.0962], ["Si", 0.5, 0.6667, 0.0962], ["Si", 0.5, 0.1667, 0.0962], ["Si", 0.6667, 0.5, 0.0962], ["Si", 0.8333, 0.8333, 0.0962], ["Si", 0.6667, 1.0, 0.0962], ["Si", 0.8333, 0.3333, 0.0962], ["Si", 0.0, 0.6667, 0.0962], ["Si", 0.0, 0.1667, 0.0962], ["C", 0.1667, 0.6667, 0.1082], ["C", 0.3333, 0.0, 0.1082], ["C", 0.1667, 0.1667, 0.1082], ["C", 0.3333, 0.5, 0.1082], ["C", 0.5, 0.8333, 0.1082], ["C", 0.5, 0.3333, 0.1082], ["C", 0.6667, 0.6667, 0.1082], ["C", 0.8333, 0.0, 0.1082], ["C", 0.6667, 0.1667, 0.1082], ["C", 0.8333, 0.5, 0.1082], ["C", 0.0, 0.8333, 0.1082], ["C", 0.0, 0.3333, 0.1082], ["Si", 0.1667, 0.6667, 0.1443], ["Si", 0.3333, 0.0, 0.1443], ["Si", 0.1667, 0.1667, 0.1443], ["Si", 0.3333, 0.5, 0.1443], ["Si", 0.5, 0.8333, 0.1443], ["Si", 0.5, 0.3333, 0.1443], ["Si", 0.6667, 0.6667, 0.1443], ["Si", 0.8333, 0.0, 0.1443], ["Si", 0.6667, 0.1667, 0.1443], ["Si", 0.8333, 0.5, 0.1443], ["Si", 0.0, 0.8333, 0.1443], ["Si", 0.0, 0.3333, 0.1443], ["C", 1.0, 0.5, 0.1562], ["C", 0.1667, 0.8333, 0.1562], ["C", 0.0, 0.0, 0.1562], ["C", 0.1667, 0.3333, 0.1562], ["C", 0.3333, 0.6667, 0.1562], ["C", 0.3333, 0.1667, 0.1562], ["C", 0.5, 0.5, 0.1562], ["C", 0.6667, 0.8333, 0.1562], ["C", 0.5, 1.0, 0.1562], ["C", 0.6667, 0.3333, 0.1562], ["C", 0.8333, 0.6667, 0.1562], ["C", 0.8333, 0.1667, 0.1562], ["Si", 1.0, 0.5, 0.1923], ["Si", 0.1667, 0.8333, 0.1923], ["Si", 0.0, 0.0, 0.1923], ["Si", 0.1667, 0.3333, 0.1923], ["Si", 0.3333, 0.6667, 0.1923], ["Si", 0.3333, 0.1667, 0.1923], ["Si", 0.5, 0.5, 0.1923], ["Si", 0.6667, 0.8333, 0.1923], ["Si", 0.5, 1.0, 0.1923], ["Si", 0.6667, 0.3333, 0.1923], ["Si", 0.8333, 0.6667, 0.1923], ["Si", 0.8333, 0.1667, 0.1923], ["C", 0.1667, 0.6667, 0.2044], ["C", 0.3333, 0.0, 0.2044], ["C", 0.1667, 0.1667, 0.2044], ["C", 0.3333, 0.5, 0.2044], ["C", 0.5, 0.8333, 0.2044], ["C", 0.5, 0.3333, 0.2044], ["C", 0.6667, 0.6667, 0.2044], ["C", 0.8333, 0.0, 0.2044], ["C", 0.6667, 0.1667, 0.2044], ["C", 0.8333, 0.5, 0.2044], ["C", 0.0, 0.8333, 0.2044], ["C", 0.0, 0.3333, 0.2044], ["H", 0.1667, 0.6667, 0.2248], ["H", 0.3333, 0.0, 0.2248], ["H", 0.1667, 0.1667, 0.2248], ["H", 0.3333, 0.5, 0.2248], ["H", 0.5, 0.8333, 0.2248], ["H", 0.5, 0.3333, 0.2248], ["H", 0.6667, 0.6667, 0.2248], ["H", 0.8333, 0.0, 0.2248], ["H", 0.6667, 0.1667, 0.2248], ["H", 0.8333, 0.5, 0.2248], ["H", 0.0, 0.8333, 0.2248], ["H", 0.0, 0.3333, 0.2248], ["Nb", 0.8349, 0.3386, 0.9395], ["O", 0.5195, 0.4789, 0.9683], ["O", 0.9778, 0.984, 0.9682], ["O", 0.5632, 0.9684, 0.7346], ["Ba", 0.5773, 0.1876, 0.5882], ["O", 0.657, 0.8136, 0.9673], ["Nb", 0.0988, 0.9752, 0.8681], ["Ba", 0.2921, 0.3133, 0.5856], ["O", 0.0081, 0.1963, 0.6499], ["O", 0.8825, 0.4828, 0.6118], ["Ba", 0.1005, 0.1352, 0.9352], ["O", 0.4798, 0.9841, 0.5556], ["O", 0.7967, 0.5179, 0.8434], ["Nb", 0.4137, 0.6547, 0.8663], ["Ba", 0.9861, 0.5245, 0.8798], ["O", 0.3614, 0.3718, 0.6885], ["O", 0.5158, 0.8304, 0.8497], ["Ba", 0.2836, 0.8144, 0.7518], ["O", 0.9469, 0.9571, 0.8883], ["O", 0.8632, 0.5145, 0.9197], ["N", 0.6385, 0.2207, 0.9268], ["Ba", 0.0007, 0.5076, 0.8045], ["O", 0.3354, 0.6908, 0.9667], ["O", 0.1647, 0.3857, 0.7933], ["Nb", 0.508, 0.2688, 0.9506], ["O", 0.4729, 0.1015, 0.6885], ["N", 0.5726, 0.8829, 0.681], ["O", 0.4776, 0.4892, 0.5557], ["Nb", 0.679, 0.5983, 0.8345], ["O", 0.6926, 0.0607, 0.6171], ["Ba", 0.9785, 0.463, 0.5706], ["O", 0.9527, 0.3164, 0.9155], ["O", 0.7619, 0.2728, 0.7932], ["O", 0.2783, 0.1144, 0.8786], ["O", 0.9026, 0.6722, 0.5538], ["Ba", 0.4787, 0.8027, 0.5865], ["O", 0.4956, 0.0501, 0.9698], ["O", 0.4779, 0.3178, 0.616], ["N", 0.6725, 0.8247, 0.5598], ["Ba", 0.8267, 0.1451, 0.7542], ["Ba", 0.1315, 0.7045, 0.9412], ["Ba", 0.5848, 0.7524, 0.781], ["Ba", 0.2664, 0.8207, 0.6748], ["O", 0.1621, 0.3292, 0.9678], ["Nb", 0.5591, 0.1738, 0.7916], ["O", 0.1633, 0.901, 0.7211], ["O", 0.1033, 0.8034, 0.8637], ["O", 0.1367, 0.7737, 0.7941], ["Ba", 0.3019, 0.3202, 0.8257], ["O", 0.5555, 0.5155, 0.807], ["O", 0.5055, 0.9774, 0.7902], ["O", 0.7949, 0.6782, 0.6949], ["Ba", 0.0045, 0.9146, 0.7932], ["O", 0.3788, 0.5787, 0.7475], ["O", 0.6935, 0.362, 0.9701], ["O", 0.1325, 0.3316, 0.5541], ["O", 0.3389, 0.1579, 0.5563], ["Ba", 0.5353, 0.6264, 0.702], ["O", 0.0729, 0.0545, 0.8374], ["Ba", 0.3451, 0.1951, 0.7237], ["O", 0.8669, 0.8185, 0.6127], ["Nb", 0.1898, 0.4242, 0.7573], ["Ba", 0.8833, 0.5132, 0.7143], ["O", 0.5199, 0.5515, 0.861], ["O", 0.179, 0.8725, 0.9704], ["O", 0.8016, 0.199, 0.7022], ["Ba", 0.3179, 0.8871, 0.8296], ["Ba", 0.693, 0.5851, 0.5862], ["O", 0.3244, 0.1713, 0.9687], ["Ba", 0.3445, 0.5064, 0.9396], ["N", 0.4605, 0.3429, 0.9232], ["Ba", 0.1089, 0.3502, 0.6882], ["Ba", 0.7383, 0.6705, 0.9375], ["Ba", 0.5585, 0.2928, 0.8858], ["Ba", 0.8723, 0.0421, 0.5844], ["O", 0.0402, 0.5555, 0.6791], ["O", 0.9856, 0.4796, 0.9675], ["O", 0.445, 0.1723, 0.8193], ["Ba", 0.9417, 0.9167, 0.7171], ["O", 0.823, 0.9006, 0.7608], ["O", 0.5069, 0.2241, 0.762], ["O", 0.8718, 0.6697, 0.9703], ["O", 0.8266, 0.1972, 0.5546], ["Nb", 0.6029, 0.0391, 0.7009], ["Ba", 0.5875, 0.9546, 0.9396], ["Ba", 0.7952, 0.9467, 0.6476], ["O", 0.2355, 0.558, 0.8504], ["O", 0.2827, 0.6543, 0.555], ["Ba", 0.0985, 0.871, 0.5877], ["O", 0.6922, 0.3715, 0.554], ["N", 0.7769, 0.7891, 0.8253], ["Ba", 0.3347, 0.1919, 0.6524], ["O", 0.0579, 0.4952, 0.7519], ["O", 0.029, 0.9968, 0.5545], ["Ba", 0.8216, 0.2864, 0.6443], ["O", 0.3872, 0.689, 0.8993], ["Ba", 0.7965, 0.9936, 0.8529], ["O", 0.1812, 0.8951, 0.638], ["O", 0.8205, 0.1797, 0.966], ["N", 0.1233, 0.2536, 0.7393], ["Ba", 0.9215, 0.6756, 0.6465]]}, "structure_after_r2scan": {"lattice_angstrom": [[9.228, 5.328, 0.0], [-9.228, 5.328, 0.0], [0.0, 0.0, 52.36]], "sites_fractional": [["Si", 0.9968, 0.4975, 0.5127], ["Si", 0.1656, 0.8354, 0.5153], ["Si", 0.0056, 0.0044, 0.5243], ["Si", 0.1627, 0.3336, 0.524], ["Si", 0.3268, 0.6633, 0.5248], ["Si", 0.334, 0.1662, 0.5254], ["Si", 0.4959, 0.4986, 0.5253], ["Si", 0.6689, 0.8293, 0.5279], ["Si", 0.4973, 0.9939, 0.5254], ["Si", 0.6653, 0.3353, 0.5244], ["Si", 0.8458, 0.6681, 0.5244], ["Si", 0.8263, 0.1672, 0.5246], ["C", 0.165, 0.667, 0.5099], ["C", 0.3345, 0.0, 0.5116], ["C", 0.1694, 0.1697, 0.5119], ["C", 0.3303, 0.5003, 0.512], ["C", 0.4986, 0.8289, 0.5131], ["C", 0.4984, 0.333, 0.5123], ["C", 0.6711, 0.6641, 0.5137], ["C", 0.8341, 0.0014, 0.5134], ["C", 0.6606, 0.1648, 0.5122], ["C", 0.8312, 0.4989, 0.5101], ["C", 0.9999, 0.8363, 0.5103], ["C", 0.9964, 0.3306, 0.5104], ["Si", 0.1679, 0.6673, 0.4732], ["Si", 0.3344, 0.0013, 0.4748], ["Si", 0.168, 0.1682, 0.476], ["Si", 0.3341, 0.5003, 0.476], ["Si", 0.5011, 0.8322, 0.4766], ["Si", 0.499, 0.3331, 0.4762], ["Si", 0.6674, 0.6663, 0.4768], ["Si", 0.8327, 0.0, 0.4767], ["Si", 0.6647, 0.1652, 0.4761], ["Si", 0.8307, 0.4991, 0.4741], ["Si", 0.9988, 0.8344, 0.4743], ["Si", 0.9989, 0.3309, 0.4742], ["C", 0.1667, 0.5, 0.4634], ["C", 0.3333, 0.8333, 0.4634], ["C", 0.1667, 1.0, 0.4634], ["C", 0.3333, 0.3333, 0.4634], ["C", 0.5, 0.6667, 0.4634], ["C", 0.5, 0.1667, 0.4634], ["C", 0.6667, 0.5, 0.4634], ["C", 0.8333, 0.8333, 0.4634], ["C", 0.6667, 1.0, 0.4634], ["C", 0.8333, 0.3333, 0.4634], ["C", 0.0, 0.6667, 0.4634], ["C", 0.0, 0.1667, 0.4634], ["Si", 0.1667, 0.5, 0.4272], ["Si", 0.3333, 0.8333, 0.4272], ["Si", 0.1667, 1.0, 0.4272], ["Si", 0.3333, 0.3333, 0.4272], ["Si", 0.5, 0.6667, 0.4272], ["Si", 0.5, 0.1667, 0.4272], ["Si", 0.6667, 0.5, 0.4272], ["Si", 0.8333, 0.8333, 0.4272], ["Si", 0.6667, 1.0, 0.4272], ["Si", 0.8333, 0.3333, 0.4272], ["Si", 0.0, 0.6667, 0.4272], ["Si", 0.0, 0.1667, 0.4272], ["C", 0.1667, 0.6667, 0.4152], ["C", 0.3333, 0.0, 0.4152], ["C", 0.1667, 0.1667, 0.4152], ["C", 0.3333, 0.5, 0.4152], ["C", 0.5, 0.8333, 0.4152], ["C", 0.5, 0.3333, 0.4152], ["C", 0.6667, 0.6667, 0.4152], ["C", 0.8333, 0.0, 0.4152], ["C", 0.6667, 0.1667, 0.4152], ["C", 0.8333, 0.5, 0.4152], ["C", 0.0, 0.8333, 0.4152], ["C", 0.0, 0.3333, 0.4152], ["Si", 0.1667, 0.6667, 0.3791], ["Si", 0.3333, 0.0, 0.3791], ["Si", 0.1667, 0.1667, 0.3791], ["Si", 0.3333, 0.5, 0.3791], ["Si", 0.5, 0.8333, 0.3791], ["Si", 0.5, 0.3333, 0.3791], ["Si", 0.6667, 0.6667, 0.3791], ["Si", 0.8333, 0.0, 0.3791], ["Si", 0.6667, 0.1667, 0.3791], ["Si", 0.8333, 0.5, 0.3791], ["Si", 0.0, 0.8333, 0.3791], ["Si", 0.0, 0.3333, 0.3791], ["C", 1.0, 0.5, 0.3672], ["C", 0.1667, 0.8333, 0.3672], ["C", 0.0, 0.0, 0.3672], ["C", 0.1667, 0.3333, 0.3672], ["C", 0.3333, 0.6667, 0.3672], ["C", 0.3333, 0.1667, 0.3672], ["C", 0.5, 0.5, 0.3672], ["C", 0.6667, 0.8333, 0.3672], ["C", 0.5, 1.0, 0.3672], ["C", 0.6667, 0.3333, 0.3672], ["C", 0.8333, 0.6667, 0.3672], ["C", 0.8333, 0.1667, 0.3672], ["Si", 1.0, 0.5, 0.331], ["Si", 0.1667, 0.8333, 0.331], ["Si", 0.0, 0.0, 0.331], ["Si", 0.1667, 0.3333, 0.331], ["Si", 0.3333, 0.6667, 0.331], ["Si", 0.3333, 0.1667, 0.331], ["Si", 0.5, 0.5, 0.331], ["Si", 0.6667, 0.8333, 0.331], ["Si", 0.5, 1.0, 0.331], ["Si", 0.6667, 0.3333, 0.331], ["Si", 0.8333, 0.6667, 0.331], ["Si", 0.8333, 0.1667, 0.331], ["C", 0.1667, 0.6667, 0.319], ["C", 0.3333, 0.0, 0.319], ["C", 0.1667, 0.1667, 0.319], ["C", 0.3333, 0.5, 0.319], ["C", 0.5, 0.8333, 0.319], ["C", 0.5, 0.3333, 0.319], ["C", 0.6667, 0.6667, 0.319], ["C", 0.8333, 0.0, 0.319], ["C", 0.6667, 0.1667, 0.319], ["C", 0.8333, 0.5, 0.319], ["C", 0.0, 0.8333, 0.319], ["C", 0.0, 0.3333, 0.319], ["H", 0.1667, 0.6667, 0.2986], ["H", 0.3333, 0.0, 0.2986], ["H", 0.1667, 0.1667, 0.2986], ["H", 0.3333, 0.5, 0.2986], ["H", 0.5, 0.8333, 0.2986], ["H", 0.5, 0.3333, 0.2986], ["H", 0.6667, 0.6667, 0.2986], ["H", 0.8333, 0.0, 0.2986], ["H", 0.6667, 0.1667, 0.2986], ["H", 0.8333, 0.5, 0.2986], ["H", 0.0, 0.8333, 0.2986], ["H", 0.0, 0.3333, 0.2986], ["Si", 0.9965, 0.4955, 0.9996], ["Si", 0.1672, 0.8418, 0.0008], ["Si", 0.9938, 0.995, 0.9993], ["Si", 0.1634, 0.3311, 0.9994], ["Si", 0.3331, 0.6742, 0.998], ["Si", 0.3259, 0.1634, 0.0014], ["Si", 0.505, 0.4969, 0.9998], ["Si", 0.6651, 0.8298, 0.9985], ["Si", 0.497, 0.0117, 0.0003], ["Si", 0.6737, 0.3392, 0.0021], ["Si", 0.8431, 0.6695, 0.0005], ["Si", 0.8312, 0.1667, 0.9987], ["C", 0.164, 0.6671, 0.0107], ["C", 0.3321, 0.0031, 0.0137], ["C", 0.1617, 0.1651, 0.012], ["C", 0.3356, 0.5029, 0.0098], ["C", 0.5002, 0.8392, 0.0103], ["C", 0.4996, 0.3299, 0.0123], ["C", 0.6695, 0.6659, 0.0114], ["C", 0.8291, 0.9994, 0.011], ["C", 0.6692, 0.1702, 0.0123], ["C", 0.8368, 0.5019, 0.0132], ["C", 0.0006, 0.8363, 0.0133], ["C", 0.9983, 0.3315, 0.0117], ["Si", 0.1659, 0.6663, 0.0474], ["Si", 0.333, 0.0005, 0.0487], ["Si", 0.1652, 0.1658, 0.0479], ["Si", 0.3339, 0.501, 0.0471], ["Si", 0.5001, 0.8346, 0.0472], ["Si", 0.4998, 0.3324, 0.0483], ["Si", 0.6674, 0.6668, 0.0476], ["Si", 0.8323, 1.0, 0.0474], ["Si", 0.6675, 0.167, 0.0482], ["Si", 0.8344, 0.5005, 0.0486], ["Si", 0.0, 0.834, 0.0484], ["Si", 0.9993, 0.3326, 0.0477], ["C", 0.1667, 0.5, 0.06], ["C", 0.3333, 0.8333, 0.06], ["C", 0.1667, 1.0, 0.06], ["C", 0.3333, 0.3333, 0.06], ["C", 0.5, 0.6667, 0.06], ["C", 0.5, 0.1667, 0.06], ["C", 0.6667, 0.5, 0.06], ["C", 0.8333, 0.8333, 0.06], ["C", 0.6667, 1.0, 0.06], ["C", 0.8333, 0.3333, 0.06], ["C", 0.0, 0.6667, 0.06], ["C", 0.0, 0.1667, 0.06], ["Si", 0.1667, 0.5, 0.0962], ["Si", 0.3333, 0.8333, 0.0962], ["Si", 0.1667, 1.0, 0.0962], ["Si", 0.3333, 0.3333, 0.0962], ["Si", 0.5, 0.6667, 0.0962], ["Si", 0.5, 0.1667, 0.0962], ["Si", 0.6667, 0.5, 0.0962], ["Si", 0.8333, 0.8333, 0.0962], ["Si", 0.6667, 1.0, 0.0962], ["Si", 0.8333, 0.3333, 0.0962], ["Si", 0.0, 0.6667, 0.0962], ["Si", 0.0, 0.1667, 0.0962], ["C", 0.1667, 0.6667, 0.1082], ["C", 0.3333, 0.0, 0.1082], ["C", 0.1667, 0.1667, 0.1082], ["C", 0.3333, 0.5, 0.1082], ["C", 0.5, 0.8333, 0.1082], ["C", 0.5, 0.3333, 0.1082], ["C", 0.6667, 0.6667, 0.1082], ["C", 0.8333, 0.0, 0.1082], ["C", 0.6667, 0.1667, 0.1082], ["C", 0.8333, 0.5, 0.1082], ["C", 0.0, 0.8333, 0.1082], ["C", 0.0, 0.3333, 0.1082], ["Si", 0.1667, 0.6667, 0.1443], ["Si", 0.3333, 0.0, 0.1443], ["Si", 0.1667, 0.1667, 0.1443], ["Si", 0.3333, 0.5, 0.1443], ["Si", 0.5, 0.8333, 0.1443], ["Si", 0.5, 0.3333, 0.1443], ["Si", 0.6667, 0.6667, 0.1443], ["Si", 0.8333, 0.0, 0.1443], ["Si", 0.6667, 0.1667, 0.1443], ["Si", 0.8333, 0.5, 0.1443], ["Si", 0.0, 0.8333, 0.1443], ["Si", 0.0, 0.3333, 0.1443], ["C", 1.0, 0.5, 0.1562], ["C", 0.1667, 0.8333, 0.1562], ["C", 0.0, 0.0, 0.1562], ["C", 0.1667, 0.3333, 0.1562], ["C", 0.3333, 0.6667, 0.1562], ["C", 0.3333, 0.1667, 0.1562], ["C", 0.5, 0.5, 0.1562], ["C", 0.6667, 0.8333, 0.1562], ["C", 0.5, 1.0, 0.1562], ["C", 0.6667, 0.3333, 0.1562], ["C", 0.8333, 0.6667, 0.1562], ["C", 0.8333, 0.1667, 0.1562], ["Si", 1.0, 0.5, 0.1923], ["Si", 0.1667, 0.8333, 0.1923], ["Si", 0.0, 0.0, 0.1923], ["Si", 0.1667, 0.3333, 0.1923], ["Si", 0.3333, 0.6667, 0.1923], ["Si", 0.3333, 0.1667, 0.1923], ["Si", 0.5, 0.5, 0.1923], ["Si", 0.6667, 0.8333, 0.1923], ["Si", 0.5, 1.0, 0.1923], ["Si", 0.6667, 0.3333, 0.1923], ["Si", 0.8333, 0.6667, 0.1923], ["Si", 0.8333, 0.1667, 0.1923], ["C", 0.1667, 0.6667, 0.2044], ["C", 0.3333, 0.0, 0.2044], ["C", 0.1667, 0.1667, 0.2044], ["C", 0.3333, 0.5, 0.2044], ["C", 0.5, 0.8333, 0.2044], ["C", 0.5, 0.3333, 0.2044], ["C", 0.6667, 0.6667, 0.2044], ["C", 0.8333, 0.0, 0.2044], ["C", 0.6667, 0.1667, 0.2044], ["C", 0.8333, 0.5, 0.2044], ["C", 0.0, 0.8333, 0.2044], ["C", 0.0, 0.3333, 0.2044], ["H", 0.1667, 0.6667, 0.2248], ["H", 0.3333, 0.0, 0.2248], ["H", 0.1667, 0.1667, 0.2248], ["H", 0.3333, 0.5, 0.2248], ["H", 0.5, 0.8333, 0.2248], ["H", 0.5, 0.3333, 0.2248], ["H", 0.6667, 0.6667, 0.2248], ["H", 0.8333, 0.0, 0.2248], ["H", 0.6667, 0.1667, 0.2248], ["H", 0.8333, 0.5, 0.2248], ["H", 0.0, 0.8333, 0.2248], ["H", 0.0, 0.3333, 0.2248], ["Nb", 0.8314, 0.3258, 0.9412], ["O", 0.519, 0.4741, 0.9687], ["O", 0.9771, 0.9798, 0.9688], ["O", 0.5792, 0.918, 0.7366], ["Ba", 0.5851, 0.1848, 0.5894], ["O", 0.6565, 0.811, 0.9674], ["Nb", 0.1215, 0.9819, 0.8665], ["Ba", 0.2921, 0.3065, 0.5847], ["O", 0.0426, 0.1729, 0.6528], ["O", 0.8946, 0.4621, 0.6135], ["Ba", 0.0852, 0.1341, 0.9362], ["O", 0.4801, 0.9832, 0.5561], ["O", 0.8359, 0.508, 0.8415], ["Nb", 0.4491, 0.6421, 0.8666], ["Ba", 0.0004, 0.5158, 0.8836], ["O", 0.3662, 0.3235, 0.6911], ["O", 0.5489, 0.8259, 0.8533], ["Ba", 0.3046, 0.778, 0.7545], ["O", 0.9634, 0.9755, 0.8823], ["O", 0.8517, 0.5, 0.9186], ["N", 0.6389, 0.2068, 0.9277], ["Ba", 0.0124, 0.4672, 0.8061], ["O", 0.3311, 0.6883, 0.9666], ["O", 0.1916, 0.3568, 0.7952], ["Nb", 0.5032, 0.2582, 0.9519], ["O", 0.4651, 0.0318, 0.6927], ["N", 0.5689, 0.8246, 0.6819], ["O", 0.4771, 0.4905, 0.5561], ["Nb", 0.7076, 0.5752, 0.8321], ["O", 0.7042, 0.0531, 0.6208], ["Ba", 0.9801, 0.4583, 0.5701], ["O", 0.9621, 0.3184, 0.9173], ["O", 0.7726, 0.2085, 0.7969], ["O", 0.2927, 0.1478, 0.8728], ["O", 0.9037, 0.6715, 0.5537], ["Ba", 0.4745, 0.7932, 0.5852], ["O", 0.4927, 0.0505, 0.97], ["O", 0.4733, 0.3083, 0.6164], ["N", 0.6726, 0.8225, 0.56], ["Ba", 0.8434, 0.1201, 0.7536], ["Ba", 0.1147, 0.6994, 0.9426], ["Ba", 0.6027, 0.7164, 0.7793], ["Ba", 0.3018, 0.7883, 0.6661], ["O", 0.1544, 0.3224, 0.9685], ["Nb", 0.5688, 0.112, 0.7946], ["O", 0.1359, 0.8453, 0.7302], ["O", 0.1386, 0.817, 0.8709], ["O", 0.1529, 0.7295, 0.795], ["Ba", 0.338, 0.2862, 0.8267], ["O", 0.5873, 0.4762, 0.8051], ["O", 0.5114, 0.9155, 0.7939], ["O", 0.8198, 0.6698, 0.6928], ["Ba", 0.0326, 0.8833, 0.7877], ["O", 0.3888, 0.5356, 0.7476], ["O", 0.6911, 0.3575, 0.9699], ["O", 0.133, 0.3316, 0.5542], ["O", 0.3375, 0.1521, 0.5561], ["Ba", 0.5502, 0.5826, 0.702], ["O", 0.0973, 0.0214, 0.8322], ["Ba", 0.3517, 0.1445, 0.7252], ["O", 0.881, 0.8104, 0.6129], ["Nb", 0.205, 0.3835, 0.7594], ["Ba", 0.9545, 0.5674, 0.7169], ["O", 0.5543, 0.5378, 0.8586], ["O", 0.181, 0.872, 0.9707], ["O", 0.8075, 0.13, 0.7014], ["Ba", 0.3182, 0.838, 0.8336], ["Ba", 0.696, 0.5857, 0.5851], ["O", 0.3204, 0.1698, 0.9693], ["Ba", 0.34, 0.4969, 0.9414], ["N", 0.457, 0.3297, 0.9238], ["Ba", 0.123, 0.3237, 0.6916], ["Ba", 0.7271, 0.6587, 0.9387], ["Ba", 0.5798, 0.2978, 0.8884], ["Ba", 0.871, 0.0353, 0.5841], ["O", 0.0763, 0.5433, 0.6799], ["O", 0.9801, 0.474, 0.9679], ["O", 0.4698, 0.1246, 0.8227], ["Ba", 0.9507, 0.9119, 0.7153], ["O", 0.8362, 0.871, 0.7581], ["O", 0.5003, 0.1508, 0.7653], ["O", 0.8725, 0.668, 0.9703], ["O", 0.8263, 0.1932, 0.555], ["Nb", 0.6064, 0.9807, 0.7024], ["Ba", 0.5649, 0.9316, 0.9405], ["Ba", 0.8067, 0.9297, 0.6483], ["O", 0.2709, 0.5628, 0.8507], ["O", 0.2789, 0.6547, 0.5546], ["Ba", 0.1186, 0.8741, 0.5834], ["O", 0.6909, 0.3681, 0.5547], ["N", 0.7945, 0.762, 0.8204], ["Ba", 0.3114, 0.1625, 0.6502], ["O", 0.0662, 0.4441, 0.7537], ["O", 0.0289, 0.9971, 0.5546], ["Ba", 0.8532, 0.2785, 0.6463], ["O", 0.4236, 0.6685, 0.8998], ["Ba", 0.8196, 0.9854, 0.8433], ["O", 0.2047, 0.8806, 0.6332], ["O", 0.8196, 0.1742, 0.9666], ["N", 0.1355, 0.2081, 0.7423], ["Ba", 0.9413, 0.668, 0.6442]]}, "definitions": "The barrier for holes is the channel's valence edge less the insulator's, and that for electrons is the insulator's conduction edge less the channel's. By our own rule, the glass's valence edge passes over one filled level for every 20 anions, which in oxides usually puts it 0.2 to 0.7 eV under the highest, and with nitrogen can put it further. Its conduction edge passes over up to as many empty levels that are spread over fewer than ten atoms.", "run_times": ["r²SCAN and HSE06 on the channel's crystal (8 atoms): 8 s on 16 vCPUs (Intel Xeon).", "melt, quench and vibrations of the glass with PET-MAD, 6 runs (90 atoms): 1,623 to 1,801 s each on 4 vCPUs (AMD EPYC).", "r²SCAN relaxation of the glass in the DFT code, 6 runs (90 atoms): 170 to 760 s each on 16 vCPUs (AMD EPYC, Intel Xeon).", "levels of the glass in the DFT code, once with HSE06 and twice with dielectric-dependent PBE0, 6 runs (90 atoms): 284 to 591 s each on 16 vCPUs (AMD EPYC, Intel Xeon).", "melt and quench of the insulator on the channel with PET-MAD, 10 runs (269 atoms): 977 to 3,625 s each on 16 vCPUs (AMD EPYC).", "r²SCAN relaxation of the stack in the DFT code, 10 runs (365 atoms): 337 to 816 s each on 16 vCPUs (AMD EPYC, Intel Xeon)."]}